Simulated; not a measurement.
{"formula": "Sc6GaP2", "space_group": "Immm", "property": "Bader charges", "method": {"name": "r²SCAN, with Bader's analysis of the density", "program": "our DFT code", "known_error": "In our tests on over 100 crystals, our DFT code's and VASP's mean charges of an element differed by 0.01 e in the median, and by about 0.3 e at most, in perchlorates, where our DFT code's match a calculation with all the electrons."}, "notes": ["Sites are numbered by element in the order of the structure's list, and are given only where an element's atoms differ by 0.05 e or more.", "A Bader charge is not an oxidation state: in a salt it's usually smaller, and in an alloy it also counts how the atoms share the space.", "Our own script averages the atoms' charges, and gives any maximum of the density on a bond between two like atoms of a non-metal or metalloid to those atoms.", "Electrons between the atoms, as in an electride, count as an atom's unless the density has a maximum there."], "caution": "The crystal's structure or ground state is in some doubt; see the notes after the results.", "values": {"mean_charges_e": {"Sc": 1.08, "Ga": -2.23, "P": -2.12}, "charges_of_unlike_sites_e": {"Sc1": 1.02, "Sc2": 0.91, "Sc3": 1.29, "Ga1": -1.68, "Ga2": -2.77, "P1": -2.08, "P2": -2.16}, "mean_basin_volumes_Å3": {"Sc": 15.4, "Ga": 33.2, "P": 26.2}}, "structure": {"cell": {"a": 8.459, "b": 8.505, "c": 9.909}, "sites": [["Sc", "8l", 0, 0.1932, 0.246], ["Sc", "8m", 0.3007, 0, 0.3385], ["Sc", "8n", 0.2917, 0.1787, 0], ["Ga", "2a", 0, 0, 0], ["Ga", "2c", 0.5, 0.5, 0], ["P", "4g", 0, 0.3199, 0], ["P", "4j", 0.5, 0, 0.1454]], "relaxed_in": "r²SCAN", "starting_structure": "a calculated one from the Alexandria database"}, "ground_state": {"method": "r²SCAN", "program": "our DFT code", "energy_above_hull_meV_per_atom": 59, "magnetic_order": "antiferromagnetic"}, "notes_on_the_results": {"notes": ["The remaining notes are on the crystal's structure and ground state.", "DFT often gives a metal weak moments that the real one lacks, so this one's may not be real."]}, "run_times": {"this_property": ["Our DFT code, r²SCAN single point with Bader charges (36 atoms, 128 k-points, spin-polarised): 4.2 min on 16 vCPUs (Intel Xeon)."]}}